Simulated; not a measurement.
{"formula": "BNH2F2", "space_group": "Cmc2_1", "property": "band gap", "method": {"name": "HSE06, without phonons or spin–orbit coupling, but for the values that name the coupling", "program": "dft"}, "values": {"band_gap_eV": 9.93, "gap_type": "direct", "valence_top_at": "Γ", "conduction_bottom_at": "Γ", "least_direct_gap_eV": 9.93, "band_gap_with_spin_orbit_eV": 9.93}, "structure": {"cell": {"a": 8.118, "b": 4.906, "c": 4.554}, "sites": [["B", "4a", 0, 0.1516, 0], ["N", "4a", 0, 0.1336, 0.3471], ["H", "8b", 0.1004, 0.2414, 0.4176], ["F", "8b", 0.1407, 0.2933, 0.9116]], "relaxed_in": "r²SCAN+rVV10", "starting_structure": "a calculated one from the Alexandria database"}, "ground_state": {"method": "r²SCAN+rVV10", "program": "dft", "energy_above_hull_meV_per_atom": 17, "band_gap_eV": 8.54, "magnetic_order": "none"}, "notes_on_the_results": {"notes": ["Spin–orbit coupling doesn't change the gap in r²SCAN on this structure, and so is taken not to change HSE06's."], "on_the_method": {"known_error": "In our tests on 19 halides to which it gave over 6 eV, HSE06 was 2 eV narrower than the measured gap on average."}}, "run_times": {"this_property": ["HSE06 single point (12 atoms, 64 k-points): 4 s on 16 vCPUs (AMD EPYC).", "r²SCAN single point, 2 runs (12 atoms): 6 s (90 k-points) and 16 s (448 k-points) on 4 vCPUs (Intel Xeon).", "r²SCAN single point with band energies, 2 runs (12 atoms, 90 k-points): 9 s (bands at 4 k-points) and 17 s (bands at 108 k-points) on 4 vCPUs (Intel Xeon).", "r²SCAN+SOC single point with band energies (12 atoms, 90 k-points, with a search for the band edges over many further k-points): 20 s on 16 vCPUs (Intel Xeon).", "Together these used 9.6 vCPU-minutes.", "Of these, the runs added for a study of the band edges with spin–orbit coupling (methods run: r²SCAN, r²SCAN+SOC) used 8.5 vCPU-minutes.", "A calculation may also rest on runs that weren't added for it."]}}